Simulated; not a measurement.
{"material": "amorphous SiO₂/largely crystalline HfO₂ with an oxide layer of 75% Be and 25% Sc", "family": "dipole layers between amorphous silica and largely crystalline hafnia", "design": {"dopant": "Sc", "codopant": "Be", "share": 75}, "added_cations_1e14_per_cm2": {"Be": 5.44, "Sc": 1.81}, "method": "Learned potentials made this structure. NEP89 quenched the two films, and PET-MAD relaxed them, and then, with every mass set to 25 u, melted the middle of the stack at 5000 K, held it at 3200 K for 4.5 ps, cooled it to 1400 K in 9 ps and then to 100 K, and relaxed it. r²SCAN at 500 eV (PAW, Γ point, dipole correction) then relaxed it for up to 12 steps, towards 0.12 eV/Å. Atoms tagged 0 stayed where the potentials put them, and those tagged 2 moved as one body. The undoped stacks' and crystalline oxides' values were calculated beforehand in the DFT code, with the same PAW files. A threshold shift is the vacuum step of a blank, which is the same stack with a layer of HfO₂, less this stack's.", "check_against_measurements": "This method missed its check: for six elements, differences between mean shifts were 0.32 V off, where 0.25 was allowed and predicting no change gives 0.44. That supports a large change's direction, and not its size. The other quantities are unchecked. No measured shift was compared for Be. Measured with Sc alone, in other stacks: −0.05 V for a whole film of its oxide, with fixed charge taken out (Adachi et al., ECS Transactions 11(4), 157, 2007).", "limits": "There is no silicon channel, gate metal or fixed charge, and the layer was put at the interface by hand. The potentials have no explicit long-range electrostatics. PET-MAD's energies favour large dipoles more than r²SCAN's do, so it probably exaggerates differences between layers. The slab's free faces can set its gap. The melt's height is fixed by an assumed volume for each oxide, which the added thickness mostly repeats.", "note": "This is one small glass. Its step scatters from glass to glass by 0.6 to 1.2 V, depending on the layer, so only the mean of many is a prediction. A state's shares are as the DFT code divides it among the atoms, and another division would give other shares.", "zero_of_the_shifts": "The blank only adds HfO₂ to HfO₂, which should shift nothing, yet its vacuum step lies 0.26 ± 0.05 V from that of the stack with no layer, for an unknown cause. So the zero of these shifts is unsure by about that much, and those from the blank were mostly more negative than the measured ones.", "threshold_shift_of_all_cells_V": {"mean": 0.051, "standard_error": 0.065, "cells": 128, "mean_from_the_stack_with_no_layer": 0.316}, "r2SCAN": {"vacuum_step_hafnia_less_silica_eV": -0.103, "slab_gap_eV": 4.276, "highest_filled_state_shares": {"O": 0.95, "Si": 0.0, "Hf": 0.05, "Be": 0.0, "Sc": 0.0}, "lowest_empty_state_shares": {"O": 0.65, "Si": 0.26, "Hf": 0.03, "Be": 0.02, "Sc": 0.03}, "threshold_shift_V": -0.865, "largest_force_left_eV_per_angstrom": 0.082, "dopants": {"Be": {"effective_coordination_number": 2.69, "oxygen_bond_angstrom": 1.536, "share_of_its_oxygens_on_Si": 0.69, "share_of_its_oxygens_on_Hf": 0.44}, "Sc": {"effective_coordination_number": 4.67, "oxygen_bond_angstrom": 2.097, "share_of_its_oxygens_on_Si": 0.36, "share_of_its_oxygens_on_Hf": 0.73}}, "Si_O_Si_bridges": 41, "oxygens_on_one_Si": 14, "O_O_bonds": 0}, "structure_from_the_learned_potentials": {"cell_angstrom": [10.5, 10.5, 28.0], "elements": "O O O Si O O Si O O Si Si Si O O Si Si O Si O Si O Si Si Si O O Si O Si O O O Si Si O O Si O O Si O O Si O O O O O O O O O O Si O Si Si O O Si O O O O O O O O Si O O O O Hf Hf O O O O O O O O Hf Hf O O Hf O O O Hf O O O O Hf Hf O O O O Hf O Hf O O O Hf O Hf Hf O O O O O Hf Hf Hf O O O Hf Hf O O Hf O Hf O O O Hf O Hf O O O O Hf O Hf O O Be O Be O Be Sc Be O O Be Be O O Sc O O", "tags": "01101111001111000100001000001101110101111011110100001100111001111000101021211221222121121211111111222211122221221211122112212211122222112112221111111111111111111", "positions_angstrom": [[9.99, 1.163, 5.394], [7.756, 7.222, 14.875], [3.418, 8.191, 13.052], [6.334, 0.602, 7.184], [10.478, 8.57, 9.336], [8.481, 7.694, 12.343], [8.346, 5.791, 14.402], [8.259, 2.598, 12.243], [8.33, 4.993, 7.887], [7.31, 4.896, 9.151], [10.46, 1.682, 9.287], [4.084, 8.665, 9.691], [7.042, 0.523, 11.233], [0.449, 3.016, 10.219], [10.016, 8.405, 7.775], [2.273, 7.023, 7.004], [2.165, 5.665, 6.106], [7.301, 7.452, 11.271], [5.89, 4.426, 8.471], [10.462, 2.546, 6.184], [2.137, 4.033, 8.176], [7.879, 7.685, 5.961], [0.391, 5.58, 13.031], [8.198, 4.75, 6.27], [9.816, 9.944, 7.274], [5.176, 10.099, 6.632], [4.969, 8.501, 6.854], [7.59, 0.715, 6.166], [2.968, 1.771, 13.118], [7.116, 6.12, 10.239], [8.616, 7.689, 7.399], [4.123, 4.584, 15.946], [10.018, 4.398, 10.288], [8.483, 1.217, 11.491], [2.608, 6.528, 8.529], [8.424, 4.059, 10.108], [9.007, 10.452, 5.949], [9.982, 4.853, 11.86], [2.391, 4.715, 10.657], [6.564, 10.039, 10.054], [1.369, 9.187, 11.519], [3.49, 7.952, 6.41], [4.43, 7.217, 12.205], [7.335, 8.633, 10.172], [9.043, 1.346, 9.934], [1.474, 1.653, 13.865], [8.546, 9.016, 5.197], [9.915, 6.159, 14.128], [6.987, 0.029, 8.549], [0.841, 7.789, 7.054], [8.214, 6.169, 5.427], [1.482, 3.083, 5.823], [4.318, 5.744, 12.818], [1.82, 8.331, 12.8], [6.249, 7.796, 6.116], [5.566, 3.624, 7.072], [1.922, 5.25, 9.237], [3.914, 7.402, 10.682], [1.006, 0.529, 9.593], [2.477, 4.132, 6.591], [10.492, 2.224, 7.766], [3.766, 2.997, 13.909], [4.956, 9.89, 10.302], [2.622, 9.152, 9.217], [1.357, 6.762, 12.554], [5.664, 2.043, 7.384], [4.088, 3.887, 6.443], [4.992, 8.235, 8.443], [1.208, 9.463, 9.935], [6.736, 4.058, 6.023], [0.262, 5.473, 9.356], [9.41, 3.754, 5.84], [3.58, 0.304, 20.789], [0.524, 0.353, 18.483], [2.167, 5.561, 21.274], [9.222, 10.269, 17.533], [9.255, 7.45, 17.439], [8.788, 2.062, 22.753], [8.79, 9.058, 22.754], [1.574, 4.094, 17.074], [1.052, 0.311, 20.988], [6.303, 3.812, 20.989], [0.73, 9.062, 22.8], [7.937, 5.672, 17.505], [10.084, 0.31, 22.381], [3.965, 9.427, 15.704], [4.929, 1.096, 15.501], [2.168, 9.061, 21.274], [9.816, 2.2, 18.077], [8.789, 5.562, 22.756], [3.685, 0.364, 13.297], [7.978, 1.419, 17.672], [7.056, 2.292, 19.176], [7.148, 8.785, 19.205], [1.255, 4.351, 13.714], [2.707, 2.174, 11.597], [0.565, 3.708, 18.71], [4.714, 0.172, 17.312], [8.831, 7.305, 20.796], [3.538, 9.059, 22.747], [8.832, 0.306, 20.797], [0.729, 2.062, 22.801], [8.01, 8.803, 16.657], [4.758, 2.249, 17.803], [3.249, 4.93, 14.205], [6.304, 0.313, 20.988], [3.578, 3.808, 20.79], [1.05, 3.811, 20.986], [4.831, 7.311, 22.375], [9.651, 5.222, 18.507], [7.42, 9.062, 21.281], [2.166, 2.062, 21.273], [0.702, 9.048, 19.294], [5.977, 2.061, 22.802], [6.924, 5.577, 19.256], [8.484, 4.735, 15.667], [1.582, 10.275, 16.915], [4.831, 0.31, 22.374], [10.084, 3.81, 22.38], [2.195, 8.615, 15.914], [9.841, 2.439, 14.772], [1.053, 7.31, 20.987], [6.305, 7.312, 20.99], [5.538, 3.863, 18.903], [4.831, 3.811, 22.375], [5.978, 5.56, 22.803], [6.476, 4.224, 17.219], [5.635, 7.571, 18.911], [7.634, 5.011, 13.212], [7.418, 2.062, 21.28], [3.536, 2.059, 22.744], [3.538, 5.562, 22.745], [0.731, 5.56, 22.8], [10.084, 7.31, 22.38], [1.644, 7.381, 17.454], [0.214, 7.142, 18.877], [3.58, 7.307, 20.789], [7.505, 2.267, 15.955], [2.667, 6.58, 15.368], [8.829, 3.809, 20.797], [7.419, 5.562, 21.282], [5.978, 9.063, 22.802], [2.806, 5.618, 17.285], [8.782, 9.45, 14.807], [1.647, 5.565, 19.193], [8.377, 8.258, 13.808], [4.403, 5.598, 18.53], [8.634, 3.133, 15.38], [1.651, 1.99, 19.157], [4.277, 0.045, 14.615], [10.193, 0.388, 14.144], [0.674, 2.903, 14.231], [9.51, 0.348, 12.382], [6.628, 7.252, 17.17], [8.222, 4.055, 12.223], [2.082, 3.245, 10.854], [1.18, 9.01, 14.153], [4.37, 8.971, 18.328], [5.372, 2.96, 15.893], [6.649, 10.351, 17.129], [5.975, 7.636, 12.212]]}, "structure_after_r2SCAN": {"cell_angstrom": [10.5, 10.5, 28.0], "elements": "O O O Si O O Si O O Si Si Si O O Si Si O Si O Si O Si Si Si O O Si O Si O O O Si Si O O Si O O Si O O Si O O O O O O O O O O Si O Si Si O O Si O O O O O O O O Si O O O O Hf Hf O O O O O O O O Hf Hf O O Hf O O O Hf O O O O Hf Hf O O O O Hf O Hf O O O Hf O Hf Hf O O O O O Hf Hf Hf O O O Hf Hf O O Hf O Hf O O O Hf O Hf O O O O Hf O Hf O O Be O Be O Be Sc Be O O Be Be O O Sc O O", "tags": "01101111001111000100001000001101110101111011110100001100111001111000101021211221222121121211111111222211122221221211122112212211122222112112221111111111111111111", "positions_angstrom": [[9.99, 1.163, 5.394], [7.626, 6.959, 14.792], [3.33, 7.934, 13.011], [6.334, 0.602, 7.184], [10.457, 8.535, 9.331], [8.474, 7.606, 12.348], [8.175, 5.529, 14.265], [8.322, 2.52, 12.251], [8.33, 4.993, 7.887], [7.31, 4.896, 9.151], [10.457, 1.625, 9.277], [4.088, 8.626, 9.709], [7.017, 0.527, 11.216], [0.442, 2.971, 10.177], [10.016, 8.405, 7.775], [2.273, 7.023, 7.004], [2.165, 5.665, 6.106], [7.284, 7.412, 11.292], [5.89, 4.426, 8.471], [10.462, 2.546, 6.184], [2.137, 4.033, 8.176], [7.879, 7.685, 5.961], [0.324, 5.347, 13.064], [8.198, 4.75, 6.27], [9.816, 9.944, 7.274], [5.176, 10.099, 6.632], [4.969, 8.501, 6.854], [7.59, 0.715, 6.166], [2.864, 1.5, 13.037], [7.124, 6.12, 10.205], [8.616, 7.689, 7.399], [3.989, 4.203, 15.802], [10.012, 4.346, 10.255], [8.493, 1.128, 11.511], [2.608, 6.528, 8.529], [8.398, 4.013, 10.096], [9.007, 10.452, 5.949], [9.938, 4.727, 11.826], [2.408, 4.64, 10.646], [6.552, 10.022, 10.057], [1.325, 9.014, 11.502], [3.49, 7.952, 6.41], [4.418, 7.048, 12.171], [7.318, 8.617, 10.209], [9.055, 1.282, 9.943], [1.431, 1.4, 13.88], [8.546, 9.016, 5.197], [9.796, 5.821, 14.168], [6.987, 0.029, 8.549], [0.841, 7.789, 7.054], [8.214, 6.169, 5.427], [1.482, 3.083, 5.823], [4.339, 5.55, 12.731], [1.736, 8.1, 12.757], [6.249, 7.796, 6.116], [5.566, 3.624, 7.072], [1.934, 5.235, 9.249], [3.953, 7.315, 10.639], [1.0, 0.466, 9.582], [2.477, 4.132, 6.591], [10.492, 2.224, 7.766], [3.777, 2.673, 13.795], [4.946, 9.862, 10.308], [2.622, 9.106, 9.24], [1.241, 6.544, 12.525], [5.664, 2.043, 7.384], [4.088, 3.887, 6.443], [4.992, 8.235, 8.443], [1.198, 9.4, 9.948], [6.736, 4.058, 6.023], [0.271, 5.447, 9.366], [9.41, 3.754, 5.84], [3.34, -0.325, 20.607], [0.188, -0.239, 18.455], [1.927, 4.932, 21.092], [8.893, 9.744, 17.568], [8.977, 6.882, 17.372], [8.548, 1.434, 22.572], [8.55, 8.429, 22.573], [1.396, 3.529, 16.85], [0.812, -0.317, 20.807], [6.063, 3.184, 20.807], [0.49, 8.433, 22.619], [7.691, 5.091, 17.361], [9.844, -0.318, 22.199], [3.654, 9.024, 15.549], [4.705, 0.618, 15.359], [1.928, 8.432, 21.092], [9.566, 1.667, 17.894], [8.549, 4.934, 22.574], [3.515, 0.052, 13.111], [7.737, 0.945, 17.428], [6.802, 1.672, 18.987], [6.887, 8.164, 18.974], [1.198, 4.078, 13.646], [2.568, 2.033, 11.558], [0.374, 3.11, 18.488], [4.461, -0.333, 17.147], [8.591, 6.677, 20.615], [3.298, 8.43, 22.565], [8.592, -0.322, 20.616], [0.49, 1.433, 22.62], [7.732, 8.278, 16.676], [4.458, 1.732, 17.645], [3.227, 4.636, 14.044], [6.064, -0.315, 20.807], [3.338, 3.179, 20.609], [0.81, 3.182, 20.804], [4.591, 6.682, 22.194], [9.431, 4.601, 18.304], [7.18, 8.433, 21.1], [1.926, 1.433, 21.092], [0.467, 8.42, 19.157], [5.738, 1.432, 22.62], [6.686, 4.975, 19.092], [8.133, 4.337, 15.406], [1.208, 9.743, 16.837], [4.591, -0.319, 22.192], [9.844, 3.182, 22.198], [1.939, 8.142, 15.876], [9.751, 2.137, 14.739], [0.813, 6.682, 20.806], [6.065, 6.684, 20.809], [5.289, 3.258, 18.753], [4.591, 3.182, 22.193], [5.738, 4.932, 22.621], [6.274, 3.601, 17.084], [5.34, 6.953, 18.721], [7.518, 4.966, 12.932], [7.178, 1.433, 21.099], [3.296, 1.43, 22.562], [3.298, 4.934, 22.564], [0.491, 4.931, 22.619], [9.844, 6.681, 22.198], [1.364, 6.79, 17.307], [-0.034, 6.521, 18.734], [3.34, 6.678, 20.607], [7.311, 1.796, 15.668], [2.495, 6.159, 15.222], [8.589, 3.181, 20.616], [7.179, 4.933, 21.101], [5.738, 8.434, 22.62], [2.58, 5.082, 17.12], [8.701, 9.179, 14.859], [1.429, 4.946, 19.013], [8.312, 8.063, 13.834], [4.166, 5.018, 18.387], [8.405, 2.733, 15.136], [1.394, 1.387, 18.996], [4.004, -0.377, 14.452], [10.105, 0.093, 14.179], [0.602, 2.63, 14.252], [9.454, 0.182, 12.382], [6.356, 6.636, 16.993], [8.195, 3.967, 12.049], [2.037, 3.174, 10.842], [1.042, 8.706, 14.105], [4.103, 8.364, 18.065], [5.155, 2.484, 15.683], [6.386, 9.867, 16.97], [5.941, 7.557, 12.22]]}, "run_times": ["melt and quench of 2 cells with the learned potential PET-MAD, 64 runs (161 atoms): 1,920 to 4,810 s each on 4 vCPUs (AMD EPYC, Intel Xeon).", "r²SCAN relaxation, 128 runs (161 atoms): 111 to 1,269 s each on 16 vCPUs (AMD EPYC, Intel Xeon).", "HSE06 single point, 4 runs (161 atoms): 605 to 812 s each on 16 vCPUs (AMD EPYC, Intel Xeon)."]}